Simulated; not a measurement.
{"material": "amorphous Al₆₁Hf₃₉ oxide", "nominal_atomic_percent": {"Al": 22.63, "Hf": 14.47, "O": 62.89}, "how_its_cells_were_made": "The learned potential PET-MAD-S 1.6 cooled 6 melts of about 97 atoms (starting temperature 3900 to 4400 K) at 85 to 97 K/ps, with its pressure corrected to DFT's, to 45% of their starting temperature, and then to 300 K in a few ps. VASP, in r²SCAN+rVV10 without spin, then relaxed each glass's atoms and volume at 0 K. Springs kept the hot anions from pairing. So fast a quench leaves more disorder than a real glass has, and the composition may really crystallise or unmix.", "cell": "Number 6 of 6. One cell's values scatter about the glass's.", "atoms_in_the_cell": {"Al": 22, "Hf": 14, "O": 61}, "structure": {"method": "A learned potential's quench, last relaxed in r²SCAN+rVV10 by our DFT code.", "cubic_cell_side_angstrom": 10.365, "positions_angstrom": {"Al": [[8.83, 7.3, 3.72], [9.41, 1.03, 3.67], [1.85, 7.5, 6.66], [5.33, 1.31, 3.75], [5.28, 8.46, 0.65], [5.45, 4.15, 4.19], [7.16, 9.13, 9.35], [9.76, 10.11, 0.92], [4.84, 6.19, 6.67], [4.24, 2.2, 1.08], [3.85, 9.22, 5.96], [6.43, 6.02, 2.31], [6.56, 9.23, 4.77], [9.04, 2.52, 0.89], [3.39, 5.29, 1.92], [3.97, 0.17, 9.08], [1.8, 6.55, 9.69], [4.02, 7.93, 3.29], [6.99, 0.52, 1.76], [0.75, 1.16, 9.01], [2.54, 10.2, 1.1], [7.24, 2.11, 6.04]], "Hf": [[8.73, 3.92, 4.28], [8.97, 3.65, 8.15], [2.07, 2.56, 3.59], [1.05, 5.74, 3.83], [6.59, 5.83, 9.07], [1.19, 9.34, 3.65], [8.54, 6.6, 6.57], [10.01, 8.2, 8.75], [6.49, 1.84, 8.95], [8.99, 10.24, 6.54], [3.47, 4.24, 9.27], [9.08, 5.82, 0.85], [1.37, 4.02, 6.72], [3.92, 1.91, 6.27]], "O": [[0.22, 6.91, 0.03], [2.04, 2.31, 5.62], [7.04, 3.83, 8.87], [4.94, 5.05, 2.72], [7.82, 8.0, 4.98], [6.57, 9.59, 0.71], [0.19, 7.63, 3.43], [8.88, 1.82, 5.15], [5.26, 7.49, 2.09], [0.93, 9.5, 1.44], [9.98, 5.01, 7.17], [7.55, 1.7, 0.37], [5.92, 10.29, 8.72], [1.67, 7.8, 8.46], [4.36, 0.38, 4.98], [6.98, 5.45, 0.68], [5.0, 8.32, 4.76], [10.24, 7.77, 6.72], [8.87, 9.13, 10.14], [2.07, 4.34, 2.68], [4.54, 1.9, 9.7], [9.03, 2.6, 2.67], [0.39, 2.63, 8.05], [4.69, 4.88, 5.57], [2.15, 8.84, 5.39], [5.58, 1.68, 2.01], [2.26, 0.6, 9.69], [6.06, 7.7, 9.62], [2.81, 6.65, 3.16], [3.1, 6.12, 0.35], [7.98, 3.86, 6.25], [4.07, 2.7, 4.08], [3.73, 7.58, 6.84], [4.7, 5.44, 8.37], [3.07, 3.15, 7.68], [6.45, 2.58, 4.48], [3.83, 3.84, 0.82], [3.89, 9.42, 0.16], [7.07, 0.12, 5.93], [3.08, 9.33, 2.76], [7.1, 4.99, 3.69], [6.57, 6.46, 7.02], [1.76, 5.89, 5.82], [0.04, 10.18, 8.08], [8.0, 7.07, 2.22], [9.33, 3.98, 10.3], [6.44, 10.28, 3.39], [8.73, 0.11, 2.27], [2.86, 1.47, 1.84], [10.16, 1.32, 0.17], [8.56, 6.35, 8.8], [1.79, 5.08, 8.68], [8.21, 1.64, 7.72], [0.5, 3.87, 4.66], [9.87, 5.15, 2.48], [8.15, 8.74, 7.78], [5.73, 2.26, 7.06], [3.63, 0.11, 7.32], [0.82, 1.01, 3.39], [9.3, 5.93, 4.79], [9.81, 9.87, 4.75]]}}, "density": {"method": "The volume that VASP's r²SCAN+rVV10 gave after the learned potential's quench.", "known_error": "It was 4% from the measured density (root mean square) in 45 oxide glasses and dense films.", "g_per_cm3": 6.07}, "thermal_conductivity": {"method": "Calculated by the harmonic theory of Allen and Feldman, in r²SCAN+rVV10 without spin, by our plane-wave PAW DFT code. That relaxed the cell's atoms again at its volume, to 0.003 eV/Å, and found its force constants by perturbation theory, at 500 eV and Γ. They were interpolated to 4×4×4 wavevectors, with the long-ranged forces of the Born charges. A mode's diffusivity sums its couplings to the others by the heat flux, and we gave that sum's delta function a Gaussian's standard deviation of 1.4 meV, which is four spacings of the lower half of the modes. The modes have Bose–Einstein statistics, and the structure is frozen at every temperature. Anharmonicity, the long free paths of sound waves, any electrons' heat and a film's interfaces are left out.", "known_error": "It usually reads low, and it failed its check on films. For about 55 bulk oxide glasses at room temperature, it gave a median 0.8 of the measured value, and 0.65 to 1.1 for eight in ten. About a quarter of those were measured as diffusivities, which we multiplied by our own heat capacities. For 19 oxide and nitride films the median was 0.8 too, but that range was 0.5 to 1.6, and it predicted the changes between one laboratory's films no better than assuming none. In–Zn and In–Ga–Zn oxides read 0.45 to 0.75, and no oxide of Hf or Zr could be checked. Other temperatures are nearly unchecked, and the cold values can be much lower still, as Si₃N₄'s was at 100 K.", "cautions": ["Some of these results are doubtful; see the notes after them."], "at_300_k_w_per_m_k": 0.942, "along_x_y_and_z_at_300_k_w_per_m_k": [0.991, 0.906, 0.929], "by_temperature_w_per_m_k": {"100 K": 0.362, "150 K": 0.56, "200 K": 0.724, "250 K": 0.849, "300 K": 0.942, "400 K": 1.06, "500 K": 1.13, "600 K": 1.18}, "notes_on_the_results": {"cautions": ["In this cell, the Bragg reflections are near or over our limit for a glass, so there may be some crystalline order."]}}, "dielectric_response": {"method": "Perturbation theory in r²SCAN+rVV10 by our DFT code, on a shifted 2×2×2 mesh, with the ions' part from the harmonic modes at Γ. One soft mode can dominate that part in a cell.", "known_error": "These weren't themselves checked against measurements. In 356 oxide cells both constants were a median 2% above those of a method in VASP, whose static constant erred by about 25% against measured oxides. That one was 1.6 to 1.8 times too high for five of nine films with much La or Zr, and only 0.4 to 0.6 of the four highest measured constants, those of Nb₂O₅, SrTa₂O₆, LaLuO₃ and a bismuth borate.", "electronic_dielectric_constant": 3.46, "static_dielectric_constant": 12.1, "mean_born_charges_e": {"Al": 2.89, "Hf": 4.65, "O": -2.11}}, "run_times": ["r²SCAN+rVV10 relaxation, perturbation theory with a field and Allen–Feldman sums in our DFT code (97 atoms): 469 s on 16 vCPUs (AMD EPYC)."]}